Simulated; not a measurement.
{"formula": "Ba3Mg2In9", "space_group": "Immm", "property": "plasma frequency and Fermi velocity", "method": {"name": "r²SCAN", "program": "The DFT code and BoltzTraP2 26.3.1", "known_error": "In our tests on 28 metals, its plasma frequencies missed the measured ones by 13% in the median and were mostly too high, most of all in the magnets Fe and FeSn, at 1.7 and 2.6 times the measured."}, "notes": ["BoltzTraP2 interpolated the bands from 1642 irreducible k-points. The sums over the Fermi surface are at 300 K, without spin–orbit coupling. The plasma frequency is Drude's, unscreened. All electrons are taken to have one mean free path λ, which isn't calculated. Correlations that make electrons heavier are left out."], "structure": {"cell": {"a": 5.041, "b": 10.885, "c": 14.916}, "sites": [["Ba", "2a", 0, 0, 0], ["Ba", "4i", 0, 0, 0.3006], ["Mg", "4h", 0, 0.1895, 0.5], ["In", "2d", 0.5, 0, 0.5], ["In", "8l", 0, 0.2819, 0.144], ["In", "8l", 0, 0.3633, 0.3416]], "relaxed_in": "r²SCAN", "starting_structure": "a calculated one from the Alexandria database"}, "values": {"plasma_frequency_eV": 3.36, "rms_fermi_velocity_1e5_m_per_s": 5.63, "resistivity_times_mean_free_path_1e-16_ohm_m2": 26.9, "lowest_plasma_frequency_eV": 2.81, "highest_plasma_frequency_eV": 4.02, "resistivity_times_mean_free_path_along_best_axis_1e-16_ohm_m2": 21.0, "resistivity_times_mean_free_path_along_worst_axis_1e-16_ohm_m2": 33.9}, "ground_state": {"method": "r²SCAN", "program": "dft", "energy_above_hull_meV_per_atom": 33, "magnetic_order": "none"}, "notes_on_the_results": {"notes": ["The plasma frequency is 4.02 eV along c, 3.14 along a and 2.81 along b, with a root mean square of 3.36. On their own k-mesh, these sums have 0.40 states per eV and atom at the Fermi level.", "The resistivity times λ is 21.0 × 10⁻¹⁶ Ω m² along c, 29.0 along a and 33.9 along b, with a harmonic mean of 26.9."]}, "run_times": {"this_property": ["r²SCAN single point with band energies, 9 runs (14 atoms, 135 k-points): from 15 s (bands at 54 k-points) to 2.0 min (bands at 1,642 k-points) on 16 vCPUs (AMD EPYC), summing to 7.4 min.", "BoltzTraP2, band interpolation and Boltzmann transport, 5 runs (14 atoms, 6 bands): from 3 s (54 irreducible k-points) to 14 s (1,642 irreducible k-points) on 4 vCPUs (Intel Xeon), summing to 27 s.", "Together these used 2.0 vCPU-hours."]}}